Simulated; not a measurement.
{"material": "Hg₀.₄₃₇₅Cd₀.₅₆₂₅S/InP on MgS₀.₁₈₇₅Se₀.₈₁₂₅(110)", "family": "junctions between semiconductors of different families", "design": {"substrate": "MgS0.1875Se0.8125", "face": "110", "first": "Hg0.4375Cd0.5625S", "second": "InP"}, "junction": "Hg₀.₄₃₇₅Cd₀.₅₆₂₅S/InP on MgS₀.₁₈₇₅Se₀.₈₁₂₅(110)", "substrate": "MgS0.1875Se0.8125", "face": "110", "method": "VASP. Each layer is strained to the substrate's lattice and relaxed in r²SCAN+rVV10. Its band edges are HSE06's, plus the shift that spin–orbit coupling gives the valence edge in r²SCAN. A superlattice of the two, relaxed in r²SCAN, lines them up. An alloy's conduction edge is the centre of its lowest unfolded valley. Its valence edge comes from the centre of its cell's three top levels, split again by the standard three-band formula, with its parents' calculated splitting under this strain and the cell's own strength of spin–orbit coupling.", "check_against_measurements": {"summary": "Against 14 measured junctions between families, the barrier for holes missed by 0.38 eV on average and by up to 0.75. Ten have germanium or its tin alloy as one side, six of them from one laboratory, and all ten steps came out too large in size. Only two join a III–V to a II–VI, and both came out about 0.2 eV too small. The other two, with silicon and copper chloride, came out 0.6 eV too small, and silicon-rich layers were left out of these rules after that was seen. Ten were measured on (001), where the offset depends on the interface's make-up, and all were calculated on (110). Barriers for electrons missed by 0.34 on average, their changes were no better than predicting none, and the gaps weren't scored.", "properties": {"barrier for holes": {"bar": "missed, with values 0.38 eV off on average against a bar of 0.34, though its error in a change is 0.17 where predicting no change has 0.49", "least_change_taken_as_resolved": "0.65 eV"}}, "failed": {"barrier for electrons": "an error in a change of 0.34 eV, against a bar of 0.17 and 0.33 for predicting no change"}}, "limits": "The atoms are at rest and the interfaces abrupt. Each layer is taken as coherent and uniform, whether or not it could be grown so. This method's gaps are mostly too small, by up to about 0.3 eV in cubic III–V compounds, 0.5 in cubic II–VI ones and 0.9 in ZnO, so it can close a narrow gap that is really open. Real interfaces between families mix and dope each other, which is left out. Against the centre of the top levels in cells of 256 atoms, in r²SCAN without spin–orbit coupling, an alloy's valence edge was mostly within 0.04 eV, but up to 0.12 too low in alloys of very unlike anions, whose highest, partly localised level lay up to 0.18 above it. The small cell also mixes the valleys, so the conduction edge can lie 0.3 eV above the cell's lowest level, and is then uncertain by about 0.1.", "definition": "A barrier is the step in energy that a carrier meets in passing from the first layer into the second, as the mean of the superlattice's two interfaces. For electrons it is the second layer's conduction edge less the first's, and for holes the first layer's valence edge less the second's.", "barriers_eV": {"HSE06": {"electrons": 0.577, "holes": -0.456}, "HSE06 with spin–orbit coupling": {"electrons": 0.577, "holes": -0.457}}, "alignment_as_calculated": "of type II, with electrons in the first layer and holes in the second, whose edges lie 0.81 eV apart, though its smaller barrier is near enough to zero for the method's error to change the type", "first_layer": {"material": "Hg0.4375Cd0.5625S", "cell": "one special quasirandom structure of 32 atoms", "unstrained_a_by_Vegards_law_A": 5.883, "mean_strain_in_plane_percent": -0.05, "strain_along_growth_axis_percent": 0.01, "mean_tensile_stress_in_plane_GPa": -0.1, "mean_bond_lengths_A": {"Cd–S": 2.537, "Hg–S": 2.559}, "band_gap_eV": {"HSE06": 1.295, "HSE06 with spin–orbit coupling": 1.27}, "HSE06_valleys_above_conduction_edge_eV": {"Γ": [0.0], "L": [1.91, 1.92, 1.94, 1.95], "X": [3.01, 2.99, 3.0], "Δ": [3.06, 3.06, 3.04]}, "splitting_of_top_two_valence_bands_from_its_parents_under_this_strain_eV": 0.002, "small_cells_own_highest_level_above_the_valence_edge_eV": 0.008, "structure_before_relaxing": {"cell_A": [[8.316, 0.0, 0.0], [0.0, 11.76, 0.0], [0.0, 0.0, 8.322]], "symbols": ["Hg", "S", "Hg", "S", "Cd", "S", "Cd", "S", "Hg", "S", "Hg", "S", "Cd", "S", "Hg", "S", "Hg", "S", "Cd", "S", "Cd", "S", "Cd", "S", "Cd", "S", "Hg", "S", "Cd", "S", "Cd", "S"], "positions_A": [[0.0, 0.0, 1.04], [0.0, 1.47, 3.121], [2.079, 2.94, 3.121], [2.079, 4.41, 1.04], [0.0, 0.0, 5.201], [0.0, 1.47, 7.282], [2.079, 2.94, 7.282], [2.079, 4.41, 5.201], [0.0, 5.88, 1.04], [0.0, 7.35, 3.121], [2.079, 8.82, 3.121], [2.079, 10.29, 1.04], [0.0, 5.88, 5.201], [0.0, 7.35, 7.282], [2.079, 8.82, 7.282], [2.079, 10.29, 5.201], [4.158, 0.0, 1.04], [4.158, 1.47, 3.121], [6.237, 2.94, 3.121], [6.237, 4.41, 1.04], [4.158, 0.0, 5.201], [4.158, 1.47, 7.282], [6.237, 2.94, 7.282], [6.237, 4.41, 5.201], [4.158, 5.88, 1.04], [4.158, 7.35, 3.121], [6.237, 8.82, 3.121], [6.237, 10.29, 1.04], [4.158, 5.88, 5.201], [4.158, 7.35, 7.282], [6.237, 8.82, 7.282], [6.237, 10.29, 5.201]]}, "structure_after_relaxing": {"cell_A": [[8.316, 0.0, 0.0], [0.0, 11.76, 0.0], [0.0, 0.0, 8.321]], "symbols": ["Hg", "S", "Hg", "S", "Cd", "S", "Cd", "S", "Hg", "S", "Hg", "S", "Cd", "S", "Hg", "S", "Hg", "S", "Cd", "S", "Cd", "S", "Cd", "S", "Cd", "S", "Hg", "S", "Cd", "S", "Cd", "S"], "positions_A": [[-0.004, 0.013, 1.034], [-0.013, 1.475, 3.134], [2.082, 2.946, 3.13], [2.093, 4.406, 1.028], [-0.004, 0.003, 5.202], [-0.002, 1.489, 7.262], [2.078, 2.939, 7.279], [2.08, 4.426, 5.222], [-0.007, 5.868, 1.033], [0.0, 7.332, 3.131], [2.082, 8.816, 3.127], [2.079, 10.291, 1.039], [-0.004, 5.87, 5.204], [-0.015, 7.349, 7.265], [2.083, 8.815, 7.272], [2.08, 10.316, 5.199], [4.163, 0.012, 1.034], [4.175, 1.471, 3.135], [6.237, 2.949, 3.124], [6.216, 4.391, 1.038], [4.163, 0.001, 5.203], [4.158, 1.486, 7.261], [6.236, 2.944, 7.274], [6.236, 4.41, 5.2], [4.159, 5.878, 1.037], [4.157, 7.321, 3.123], [6.233, 8.817, 3.132], [6.237, 10.276, 1.03], [4.163, 5.875, 5.207], [4.175, 7.337, 7.281], [6.234, 8.818, 7.276], [6.237, 10.302, 5.218]]}}, "second_layer": {"material": "InP", "cell": "four atoms", "unstrained_a_by_Vegards_law_A": 5.885, "mean_strain_in_plane_percent": -0.08, "strain_along_growth_axis_percent": 0.05, "mean_tensile_stress_in_plane_GPa": -0.1, "mean_bond_lengths_A": {"In–P": 2.547}, "band_gap_eV": {"HSE06": 1.416, "HSE06 with spin–orbit coupling": 1.39}, "HSE06_valleys_above_conduction_edge_eV": {"Γ": [-0.0], "L": [0.81, 0.81, 0.8, 0.8], "X": [0.96, 0.96, 0.96], "Δ": [1.03, 1.03, 1.03]}, "r2SCAN_splitting_of_top_two_valence_bands_eV": 0.003, "structure_before_relaxing": {"cell_A": [[4.158, 0.0, 0.0], [0.0, 5.88, 0.0], [0.0, 0.0, 4.163]], "symbols": ["In", "P", "In", "P"], "positions_A": [[0.0, 0.0, 1.041], [0.0, 1.47, 3.123], [2.079, 2.94, 3.123], [2.079, 4.41, 1.041]]}, "structure_after_relaxing": {"cell_A": [[4.158, 0.0, 0.0], [0.0, 5.88, 0.0], [0.0, 0.0, 4.163]], "symbols": ["In", "P", "In", "P"], "positions_A": [[0.0, 0.0, 1.041], [0.0, 1.47, 3.123], [2.079, 2.94, 3.123], [2.079, 4.41, 1.041]]}}, "superlattice_before_relaxing": {"cell_A": [[8.316, 0.0, 0.0], [0.0, 11.76, 0.0], [0.0, 0.0, 33.295]], "symbols": ["Hg", "S", "Hg", "S", "Cd", "S", "Cd", "S", "Hg", "S", "Hg", "S", "Cd", "S", "Hg", "S", "Hg", "S", "Cd", "S", "Cd", "S", "Cd", "S", "Cd", "S", "Hg", "S", "Cd", "S", "Cd", "S", "Hg", "S", "Hg", "S", "Cd", "S", "Cd", "S", "Hg", "S", "Hg", "S", "Cd", "S", "Hg", "S", "Hg", "S", "Cd", "S", "Cd", "S", "Cd", "S", "Cd", "S", "Hg", "S", "Cd", "S", "Cd", "S", "In", "P", "In", "P", "In", "P", "In", "P", "In", "P", "In", "P", "In", "P", "In", "P", "In", "P", "In", "P", "In", "P", "In", "P", "In", "P", "In", "P", "In", "P", "In", "P", "In", "P", "In", "P", "In", "P", "In", "P", "In", "P", "In", "P", "In", "P", "In", "P", "In", "P", "In", "P", "In", "P", "In", "P", "In", "P", "In", "P", "In", "P", "In", "P"], "positions_A": [[8.311, 0.013, 1.034], [8.302, 1.475, 3.134], [2.082, 2.946, 3.13], [2.093, 4.406, 1.028], [8.312, 0.003, 5.202], [8.314, 1.489, 7.262], [2.078, 2.939, 7.279], [2.08, 4.426, 5.222], [8.308, 5.868, 1.033], [0.0, 7.332, 3.131], [2.082, 8.816, 3.127], [2.079, 10.291, 1.039], [8.312, 5.87, 5.204], [8.301, 7.349, 7.265], [2.083, 8.815, 7.272], [2.08, 10.316, 5.199], [4.163, 0.012, 1.034], [4.175, 1.471, 3.135], [6.237, 2.949, 3.124], [6.216, 4.391, 1.038], [4.163, 0.001, 5.203], [4.158, 1.486, 7.261], [6.236, 2.944, 7.274], [6.236, 4.41, 5.2], [4.159, 5.878, 1.037], [4.157, 7.321, 3.123], [6.233, 8.817, 3.132], [6.237, 10.276, 1.03], [4.163, 5.875, 5.207], [4.175, 7.337, 7.281], [6.234, 8.818, 7.276], [6.237, 10.302, 5.218], [8.311, 0.013, 9.355], [8.302, 1.475, 11.455], [2.082, 2.946, 11.451], [2.093, 4.406, 9.348], [8.312, 0.003, 13.523], [8.314, 1.489, 15.582], [2.078, 2.939, 15.6], [2.08, 4.426, 13.543], [8.308, 5.868, 9.354], [0.0, 7.332, 11.452], [2.082, 8.816, 11.448], [2.079, 10.291, 9.36], [8.312, 5.87, 13.525], [8.301, 7.349, 15.586], [2.083, 8.815, 15.593], [2.08, 10.316, 13.52], [4.163, 0.012, 9.355], [4.175, 1.471, 11.456], [6.237, 2.949, 11.444], [6.216, 4.391, 9.358], [4.163, 0.001, 13.523], [4.158, 1.486, 15.582], [6.236, 2.944, 15.595], [6.236, 4.41, 13.521], [4.159, 5.878, 9.358], [4.157, 7.321, 11.444], [6.233, 8.817, 11.452], [6.237, 10.276, 9.351], [4.163, 5.875, 13.528], [4.175, 7.337, 15.602], [6.234, 8.818, 15.597], [6.237, 10.302, 13.539], [0.0, 0.0, 17.682], [0.0, 1.47, 19.764], [2.079, 2.94, 19.764], [2.079, 4.41, 17.682], [0.0, 0.0, 21.846], [0.0, 1.47, 23.928], [2.079, 2.94, 23.928], [2.079, 4.41, 21.846], [0.0, 0.0, 26.009], [0.0, 1.47, 28.091], [2.079, 2.94, 28.091], [2.079, 4.41, 26.009], [0.0, 0.0, 30.173], [0.0, 1.47, 32.255], [2.079, 2.94, 32.255], [2.079, 4.41, 30.173], [0.0, 5.88, 17.682], [0.0, 7.35, 19.764], [2.079, 8.82, 19.764], [2.079, 10.29, 17.682], [0.0, 5.88, 21.846], [0.0, 7.35, 23.928], [2.079, 8.82, 23.928], [2.079, 10.29, 21.846], [0.0, 5.88, 26.009], [0.0, 7.35, 28.091], [2.079, 8.82, 28.091], [2.079, 10.29, 26.009], [0.0, 5.88, 30.173], [0.0, 7.35, 32.255], [2.079, 8.82, 32.255], [2.079, 10.29, 30.173], [4.158, 0.0, 17.682], [4.158, 1.47, 19.764], [6.237, 2.94, 19.764], [6.237, 4.41, 17.682], [4.158, 0.0, 21.846], [4.158, 1.47, 23.928], [6.237, 2.94, 23.928], [6.237, 4.41, 21.846], [4.158, 0.0, 26.009], [4.158, 1.47, 28.091], [6.237, 2.94, 28.091], [6.237, 4.41, 26.009], [4.158, 0.0, 30.173], [4.158, 1.47, 32.255], [6.237, 2.94, 32.255], [6.237, 4.41, 30.173], [4.158, 5.88, 17.682], [4.158, 7.35, 19.764], [6.237, 8.82, 19.764], [6.237, 10.29, 17.682], [4.158, 5.88, 21.846], [4.158, 7.35, 23.928], [6.237, 8.82, 23.928], [6.237, 10.29, 21.846], [4.158, 5.88, 26.009], [4.158, 7.35, 28.091], [6.237, 8.82, 28.091], [6.237, 10.29, 26.009], [4.158, 5.88, 30.173], [4.158, 7.35, 32.255], [6.237, 8.82, 32.255], [6.237, 10.29, 30.173]]}, "superlattice_after_relaxing": {"cell_A": [[8.316, 0.0, 0.0], [0.0, 11.76, 0.0], [0.0, 0.0, 33.295]], "symbols": ["Hg", "S", "Hg", "S", "Cd", "S", "Cd", "S", "Hg", "S", "Hg", "S", "Cd", "S", "Hg", "S", "Hg", "S", "Cd", "S", "Cd", "S", "Cd", "S", "Cd", "S", "Hg", "S", "Cd", "S", "Cd", "S", "Hg", "S", "Hg", "S", "Cd", "S", "Cd", "S", "Hg", "S", "Hg", "S", "Cd", "S", "Hg", "S", "Hg", "S", "Cd", "S", "Cd", "S", "Cd", "S", "Cd", "S", "Hg", "S", "Cd", "S", "Cd", "S", "In", "P", "In", "P", "In", "P", "In", "P", "In", "P", "In", "P", "In", "P", "In", "P", "In", "P", "In", "P", "In", "P", "In", "P", "In", "P", "In", "P", "In", "P", "In", "P", "In", "P", "In", "P", "In", "P", "In", "P", "In", "P", "In", "P", "In", "P", "In", "P", "In", "P", "In", "P", "In", "P", "In", "P", "In", "P", "In", "P", "In", "P", "In", "P"], "positions_A": [[8.314, 0.077, 0.85], [8.299, 1.322, 3.134], [2.077, 2.78, 3.145], [2.068, 4.34, 1.062], [8.313, -0.135, 5.205], [8.314, 1.356, 7.266], [2.079, 2.806, 7.278], [2.083, 4.291, 5.216], [8.313, 5.979, 0.838], [0.0, 7.187, 3.136], [2.071, 8.681, 3.121], [2.08, 10.233, 1.059], [8.314, 5.733, 5.208], [8.302, 7.217, 7.27], [2.083, 8.688, 7.271], [2.081, 10.182, 5.194], [4.16, 0.083, 0.855], [4.181, 1.331, 3.134], [6.246, 2.807, 3.126], [6.244, 4.333, 1.063], [4.163, -0.132, 5.2], [4.158, 1.352, 7.264], [6.236, 2.814, 7.271], [6.236, 4.277, 5.195], [4.157, 5.847, 0.994], [4.158, 7.198, 3.147], [6.245, 8.683, 3.132], [6.236, 10.226, 1.063], [4.163, 5.744, 5.223], [4.176, 7.21, 7.293], [6.236, 8.692, 7.278], [6.237, 10.169, 5.217], [8.315, -0.105, 9.366], [8.304, 1.351, 11.474], [2.084, 2.823, 11.443], [2.093, 4.278, 9.345], [8.323, -0.14, 13.524], [8.314, 1.391, 15.596], [2.079, 2.915, 15.679], [2.08, 4.293, 13.54], [8.307, 5.745, 9.362], [-0.001, 7.202, 11.467], [2.081, 8.691, 11.453], [2.08, 10.163, 9.365], [8.317, 5.746, 13.542], [8.324, 7.275, 15.596], [2.079, 8.909, 15.815], [2.08, 10.168, 13.534], [4.161, -0.106, 9.365], [4.176, 1.345, 11.475], [6.239, 2.827, 11.438], [6.214, 4.263, 9.355], [4.153, -0.142, 13.528], [4.16, 1.391, 15.597], [6.237, 2.926, 15.663], [6.237, 4.289, 13.514], [4.157, 5.758, 9.371], [4.158, 7.194, 11.46], [6.234, 8.695, 11.443], [6.238, 10.154, 9.351], [4.157, 5.75, 13.543], [4.151, 7.277, 15.596], [6.238, 8.782, 15.663], [6.238, 10.175, 13.532], [-0.031, 0.049, 17.741], [-0.003, 1.59, 19.76], [2.079, 3.063, 19.761], [2.079, 4.474, 17.664], [-0.002, 0.112, 21.838], [-0.001, 1.584, 23.918], [2.078, 3.055, 23.93], [2.079, 4.521, 21.851], [-0.001, 0.115, 25.996], [-0.001, 1.584, 28.075], [2.078, 3.057, 28.095], [2.078, 4.524, 26.012], [-0.001, 0.105, 30.146], [-0.001, 1.58, 32.208], [2.077, 3.018, 32.22], [2.082, 4.534, 30.177], [0.0, 5.907, 17.724], [-0.005, 7.456, 19.746], [2.079, 8.915, 19.797], [2.079, 10.41, 17.748], [-0.001, 5.992, 21.834], [-0.0, 7.464, 23.915], [2.079, 8.933, 23.94], [2.079, 10.402, 21.864], [-0.001, 5.994, 25.993], [-0.001, 7.468, 28.068], [2.08, 8.936, 28.099], [2.078, 10.405, 26.019], [-0.0, 5.997, 30.142], [-0.001, 7.475, 32.199], [2.11, 8.878, 32.236], [2.081, 10.4, 30.19], [4.189, 0.049, 17.741], [4.161, 1.59, 19.76], [6.236, 3.069, 19.764], [6.237, 4.472, 17.66], [4.159, 0.112, 21.837], [4.157, 1.584, 23.916], [6.236, 3.054, 23.931], [6.236, 4.523, 21.855], [4.157, 0.115, 25.993], [4.157, 1.587, 28.069], [6.236, 3.057, 28.096], [6.236, 4.524, 26.013], [4.156, 0.111, 30.139], [4.156, 1.58, 32.207], [6.236, 3.016, 32.215], [6.232, 4.535, 30.177], [4.158, 5.907, 17.725], [4.162, 7.456, 19.748], [6.236, 8.938, 19.764], [6.237, 10.341, 17.657], [4.158, 5.993, 21.837], [4.157, 7.462, 23.921], [6.236, 8.933, 23.933], [6.236, 10.398, 21.852], [4.157, 5.994, 26.002], [4.157, 7.464, 28.082], [6.234, 8.937, 28.097], [6.236, 10.404, 26.014], [4.156, 6.019, 30.177], [4.157, 7.403, 32.294], [6.204, 8.877, 32.235], [6.232, 10.4, 30.19]]}, "run_times": ["r²SCAN+rVV10 relaxation of a strained layer in VASP, 2 runs (4 to 32 atoms): 82 to 1,287 s each on 16 vCPUs (AMD EPYC, Intel Xeon).", "r²SCAN and HSE06 levels of a strained layer in VASP, 2 runs (4 to 32 atoms): 125 to 2,284 s each on 16 vCPUs (AMD EPYC, Intel Xeon).", "r²SCAN levels of a strained layer, without and with spin–orbit coupling, in VASP, 2 runs (4 to 32 atoms): 49 to 738 s each on 16 vCPUs (AMD EPYC).", "r²SCAN relaxation of the superlattice in VASP (128 atoms): 4,921 s on 60 vCPUs (AMD EPYC)."]}